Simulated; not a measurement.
{"material": "amorphous Ca₂Ga₂O₅ on Si", "family": "amorphous insulators on silicon, germanium and other cubic channels", "design": {"channel": "Si", "host": "Ga", "guest": "Ca", "share": 0.5, "nitrogen": 0}, "what": "one periodic stack of amorphous Ca₂Ga₂O₅ and Si(001), with two interfaces", "formula": "Ca28Ga28O86Si88", "method": "A stack is periodic, with two abrupt interfaces on Si(001), and has no native oxide, interlayer, hydrogen or fixed charge. The insulator has just enough extra anions to take the electrons of the faces' cut bonds. The insulator was melted and quenched between the faces by the learned potential PET-MAD, with every mass set to 25 u, under restraints that keep the channel whole, its back bonds free of anions, the anions apart and the film unpolarised. Then r²SCAN relaxed it for up to about eight steps at one k-point, with the channel's inner planes held, and lined up the two sides by the potentials at their atoms. The insulator's edges are medians over 6 cells of the glass alone, which PET-MAD quenched and r²SCAN relaxed. They are from PBE0 with 1/ε∞ of exact exchange, in one snapshot of PET-MAD's zero-point and 300 K vibrations. The channel's edges are HSE06's at r²SCAN's lattice, with the valence edge raised as spin–orbit coupling raises r²SCAN's. The code is our DFT code, but for the channel's lattice and spin–orbit shift and the glass's ε∞, which are VASP's.", "check_against_measurements": {"summary": "This method failed its check, against internal photoemission from one group on 12 channels and photoemission from seven groups on silicon. Between channels, a change in the insulator's conduction edge over the channel's valence edge was 0.68 eV off (root mean square), where 0.5 was allowed and predicting no change gives 0.70. A change of insulator was 0.69 eV off for electrons, against 0.64, and 0.87 for holes, against 0.92. Without silica, both were about twice as far off as predicting no change. Against internal photoemission, the conduction edges of insulators other than silica lay 0.5 eV too low on silicon, on average, and 0.5 eV too high on germanium. Barriers for holes were 0.7 eV too high on average, and Al₂O₃'s and HfO₂'s on silicon 0.9 to 2.3 eV too high. Nine of the alloy channels weren't compared, SiGe among them. The channel's gap, which the barrier for electrons subtracts, is unchecked, as are the density, the permittivity and the bonds.", "properties": {}}, "caveats": ["The potential feels no long-range field, and it sets where the ions near the interface end up, and so the interface's dipole. Melting eight pairs again in r²SCAN moved their mean barriers by up to 0.7 eV, and the standard errors leave that out.", "A stack has a gap if r²SCAN gives it over 0.3 eV at its one k-point. The others are averaged in, and the mean is unsound if they are the majority.", "By our own rule, a cell is partly crystallised if its cations' strongest Bragg peak is over half a perfect crystal's. Glassy ones have 0.15 to 0.4 of it, and some lie between.", "The hybrid's gaps of these glasses can miss those of real films by about 2 eV either way. Silica's is 9.9 eV against a measured 8.9 (Afanas'ev and Stesmans, 2000)."], "this_stack": {"electron_barrier_ev": 0.776, "hole_barrier_ev": 3.427, "r2scan_gap_at_one_k_point_ev": 0.795}, "mean_of_all_stacks": {"electron_barrier_ev": 0.701, "hole_barrier_ev": 3.503, "percent_with_a_gap": 100.0}, "partly_crystallised": false, "strongest_bragg_peak_of_the_cations": 0.235, "mean_atom_of_the_channel_faces": {"bonds_to_insulator_anions": 2.0, "bonds_to_insulator_cations": 0.0, "bonds_along_the_face": 0.0, "share_with_under_four_bonds": 0.0}, "largest_force_left_ev_angstrom": 0.579, "quench_ps": 13.8, "structure_from_learned_potential": {"lattice_angstrom": [[10.88, 0.0, 0.0], [0.0, 10.88, 0.0], [0.0, 0.0, 33.348]], "sites_fractional": [["Si", 0.9942, 0.9836, 0.411], ["Si", 0.2631, 0.2641, 0.4081], ["Si", 0.9816, 0.474, 0.4128], ["Si", 0.2711, 0.7666, 0.4069], ["Si", 0.4832, 0.9738, 0.4137], ["Si", 0.7637, 0.2735, 0.4163], ["Si", 0.467, 0.4838, 0.409], ["Si", 0.7852, 0.7665, 0.4112], ["Si", 0.1221, 0.3734, 0.3681], ["Si", 0.3784, 0.1186, 0.3706], ["Si", 0.1287, 0.8772, 0.3671], ["Si", 0.3722, 0.6238, 0.3654], ["Si", 0.6245, 0.3773, 0.3718], ["Si", 0.8726, 0.1279, 0.3732], ["Si", 0.6281, 0.8702, 0.3718], ["Si", 0.8825, 0.6216, 0.3691], ["Si", 0.9972, 0.2462, 0.328], ["Si", 0.2521, 0.0033, 0.3267], ["Si", 0.0027, 0.7489, 0.3269], ["Si", 0.2449, 0.4989, 0.326], ["Si", 0.5018, 0.2493, 0.3289], ["Si", 0.7496, 0.0008, 0.3295], ["Si", 0.5046, 0.7498, 0.3273], ["Si", 0.7485, 0.5014, 0.3284], ["Si", 0.125, 0.125, 0.2855], ["Si", 0.375, 0.375, 0.2855], ["Si", 0.125, 0.625, 0.2855], ["Si", 0.375, 0.875, 0.2855], ["Si", 0.625, 0.125, 0.2855], ["Si", 0.875, 0.375, 0.2855], ["Si", 0.625, 0.625, 0.2855], ["Si", 0.875, 0.875, 0.2855], ["Si", 0.0, 0.0, 0.2447], ["Si", 0.25, 0.25, 0.2447], ["Si", 0.0, 0.5, 0.2447], ["Si", 0.25, 0.75, 0.2447], ["Si", 0.5, 0.0, 0.2447], ["Si", 0.75, 0.25, 0.2447], ["Si", 0.5, 0.5, 0.2447], ["Si", 0.75, 0.75, 0.2447], ["Si", 0.125, 0.375, 0.2039], ["Si", 0.375, 0.125, 0.2039], ["Si", 0.125, 0.875, 0.2039], ["Si", 0.375, 0.625, 0.2039], ["Si", 0.625, 0.375, 0.2039], ["Si", 0.875, 0.125, 0.2039], ["Si", 0.625, 0.875, 0.2039], ["Si", 0.875, 0.625, 0.2039], ["Si", 0.0, 0.25, 0.1631], ["Si", 0.25, 0.0, 0.1631], ["Si", 0.0, 0.75, 0.1631], ["Si", 0.25, 0.5, 0.1631], ["Si", 0.5, 0.25, 0.1631], ["Si", 0.75, 0.0, 0.1631], ["Si", 0.5, 0.75, 0.1631], ["Si", 0.75, 0.5, 0.1631], ["Si", 0.125, 0.125, 0.1223], ["Si", 0.375, 0.375, 0.1223], ["Si", 0.125, 0.625, 0.1223], ["Si", 0.375, 0.875, 0.1223], ["Si", 0.625, 0.125, 0.1223], ["Si", 0.875, 0.375, 0.1223], ["Si", 0.625, 0.625, 0.1223], ["Si", 0.875, 0.875, 0.1223], ["Si", 0.0016, 0.0013, 0.0821], ["Si", 0.2512, 0.2499, 0.0803], ["Si", 0.0028, 0.5013, 0.081], ["Si", 0.2463, 0.7533, 0.0806], ["Si", 0.5079, 0.9993, 0.0804], ["Si", 0.7478, 0.2498, 0.0812], ["Si", 0.4979, 0.5064, 0.0811], ["Si", 0.7468, 0.7499, 0.0818], ["Si", 0.1264, 0.377, 0.0384], ["Si", 0.3916, 0.1339, 0.0406], ["Si", 0.1294, 0.8886, 0.0393], ["Si", 0.3731, 0.6326, 0.039], ["Si", 0.6313, 0.3876, 0.0417], ["Si", 0.8766, 0.1218, 0.0412], ["Si", 0.6333, 0.8733, 0.0373], ["Si", 0.8776, 0.6323, 0.0423], ["Si", 0.9743, 0.2701, 0.0014], ["Si", 0.2758, 0.0046, 0.0004], ["Si", 0.9928, 0.7671, 0.0018], ["Si", 0.2749, 0.4817, 0.9989], ["Si", 0.4982, 0.2814, 0.9993], ["Si", 0.7871, 0.9754, 0.9965], ["Si", 0.4719, 0.7835, 0.9982], ["Si", 0.7748, 0.4925, 0.0002], ["O", 0.5756, 0.1578, 0.5445], ["Ca", 0.4645, 0.2797, 0.6401], ["Ga", 0.4602, 0.0086, 0.7212], ["Ca", 0.1668, 0.7386, 0.8468], ["O", 0.1005, 0.1512, 0.5348], ["O", 0.1569, 0.0976, 0.7966], ["O", 0.0801, 0.8673, 0.7358], ["O", 0.4391, 0.4761, 0.5999], ["Ca", 0.9447, 0.9509, 0.694], ["Ca", 0.5255, 0.2994, 0.4953], ["O", 0.8736, 0.3752, 0.4245], ["O", 0.0906, 0.811, 0.5243], ["O", 0.9606, 0.3883, 0.6466], ["O", 0.8255, 0.1078, 0.5506], ["Ga", 0.9592, 0.8967, 0.9119], ["Ca", 0.7788, 0.2903, 0.6707], ["O", 0.4861, 0.0522, 0.6694], ["O", 0.0763, 0.1855, 0.7109], ["O", 0.7339, 0.6954, 0.8686], ["Ga", 0.1468, 0.9249, 0.7806], ["O", 0.2596, 0.7621, 0.6615], ["O", 0.7271, 0.0321, 0.957], ["Ga", 0.4299, 0.7192, 0.9053], ["O", 0.8206, 0.1039, 0.7257], ["Ga", 0.621, 0.7672, 0.7128], ["O", 0.1971, 0.2344, 0.4504], ["Ca", 0.2724, 0.7669, 0.728], ["O", 0.0376, 0.8977, 0.8245], ["O", 0.5182, 0.7397, 0.9546], ["Ca", 0.8646, 0.5777, 0.9045], ["O", 0.8639, 0.369, 0.8802], ["O", 0.0672, 0.5204, 0.8916], ["Ca", 0.4434, 0.0032, 0.5548], ["O", 0.154, 0.5142, 0.7356], ["Ga", 0.5685, 0.5228, 0.7119], ["O", 0.5824, 0.8434, 0.5228], ["Ca", 0.9398, 0.2409, 0.7634], ["O", 0.0714, 0.9361, 0.6331], ["O", 0.9584, 0.7188, 0.6724], ["O", 0.681, 0.3474, 0.6038], ["O", 0.9423, 0.6142, 0.7952], ["Ga", 0.3114, 0.4555, 0.5643], ["O", 0.0679, 0.0208, 0.8974], ["O", 0.4787, 0.5477, 0.4524], ["O", 0.2335, 0.0855, 0.9621], ["O", 0.2564, 0.5892, 0.535], ["Ca", 0.0053, 0.7315, 0.4694], ["Ga", 0.2891, 0.4157, 0.723], ["O", 0.3007, 0.3516, 0.6742], ["O", 0.0572, 0.0097, 0.4546], ["O", 0.6408, 0.6431, 0.59], ["Ga", 0.7746, 0.0656, 0.8483], ["O", 0.6022, 0.4659, 0.524], ["O", 0.9164, 0.1504, 0.8324], ["O", 0.7205, 0.9673, 0.8061], ["O", 0.3819, 0.3764, 0.9912], ["Ca", 0.7521, 0.2327, 0.9346], ["Ga", 0.0315, 0.3727, 0.869], ["Ca", 0.2834, 0.9616, 0.6353], ["O", 0.8161, 0.8387, 0.5855], ["O", 0.2796, 0.8363, 0.797], ["O", 0.7274, 0.2436, 0.7903], ["O", 0.7119, 0.1227, 0.6326], ["Ca", 0.6579, 0.8557, 0.9145], ["Ga", 0.6032, 0.4782, 0.5772], ["O", 0.3044, 0.0362, 0.5054], ["Ga", 0.1808, 0.7251, 0.5611], ["Ca", 0.6126, 0.6445, 0.4918], ["Ca", 0.0045, 0.4649, 0.5877], ["Ca", 0.1349, 0.266, 0.6484], ["Ca", 0.6987, 0.0507, 0.4965], ["O", 0.5385, 0.096, 0.7602], ["O", 0.688, 0.6261, 0.742], ["O", 0.5032, 0.6564, 0.8118], ["Ca", 0.8544, 0.7979, 0.8243], ["O", 0.9014, 0.874, 0.9749], ["O", 0.4271, 0.3833, 0.827], ["O", 0.7024, 0.23, 0.4573], ["O", 0.7154, 0.8742, 0.6826], ["O", 0.4942, 0.8457, 0.7375], ["O", 0.8621, 0.3679, 0.9907], ["Ca", 0.3021, 0.8399, 0.4956], ["O", 0.596, 0.3642, 0.7005], ["O", 0.2141, 0.7112, 0.4483], ["O", 0.088, 0.6527, 0.6012], ["O", 0.306, 0.2765, 0.7566], ["O", 0.5416, 0.0232, 0.4537], ["O", 0.8936, 0.8725, 0.4234], ["Ca", 0.9899, 0.5274, 0.6947], ["Ca", 0.4823, 0.8644, 0.8103], ["Ca", 0.4194, 0.4021, 0.9165], ["O", 0.2635, 0.7233, 0.9051], ["O", 0.2291, 0.5665, 0.8135], ["O", 0.5524, 0.2689, 0.9544], ["Ca", 0.2462, 0.4946, 0.4724], ["O", 0.375, 0.8667, 0.4254], ["O", 0.0025, 0.7458, 0.8976], ["Ga", 0.7082, 0.1866, 0.5788], ["O", 0.7426, 0.5485, 0.9577], ["Ga", 0.1645, 0.1055, 0.4852], ["O", 0.4224, 0.5083, 0.7454], ["O", 0.292, 0.0078, 0.7238], ["Ga", 0.6111, 0.5988, 0.8496], ["O", 0.1792, 0.3657, 0.5872], ["O", 0.3128, 0.8243, 0.5757], ["O", 0.705, 0.476, 0.8192], ["O", 0.2523, 0.5121, 0.9518], ["O", 0.3143, 0.1434, 0.6005], ["O", 0.7706, 0.7053, 0.455], ["O", 0.5005, 0.5667, 0.8912], ["O", 0.1548, 0.2559, 0.8847], ["Ga", 0.2115, 0.1468, 0.7383], ["Ga", 0.7083, 0.0861, 0.7649], ["Ga", 0.8022, 0.5314, 0.7739], ["O", 0.4954, 0.8461, 0.877], ["Ga", 0.3926, 0.5336, 0.8034], ["O", 0.9947, 0.2118, 0.9566], ["Ca", 0.2514, 0.2808, 0.8218], ["O", 0.6862, 0.1908, 0.8715], ["O", 0.3659, 0.372, 0.4226], ["O", 0.0576, 0.3688, 0.813], ["Ca", 0.5292, 0.3032, 0.7689], ["Ga", 0.7551, 0.3174, 0.8396], ["O", 0.3702, 0.892, 0.989], ["O", 0.5579, 0.6517, 0.6767], ["Ga", 0.0501, 0.0579, 0.8418], ["O", 0.042, 0.5266, 0.4536], ["Ca", 0.7829, 0.7192, 0.6374], ["Ca", 0.9731, 0.9729, 0.5666], ["Ga", 0.629, 0.9846, 0.6469], ["Ga", 0.124, 0.1518, 0.9278], ["Ga", 0.1435, 0.6263, 0.9272], ["Ca", 0.4337, 0.6937, 0.6198], ["O", 0.0593, 0.6702, 0.9729], ["O", 0.8231, 0.9398, 0.8825], ["O", 0.5544, 0.8848, 0.6092], ["O", 0.33, 0.3338, 0.5253], ["Ga", 0.0952, 0.7669, 0.6435], ["Ga", 0.6598, 0.8107, 0.5694], ["Ga", 0.0857, 0.5193, 0.7873], ["Ga", 0.2372, 0.2196, 0.5573], ["O", 0.871, 0.4248, 0.7387]]}, "structure_after_r2scan": {"lattice_angstrom": [[10.88, 0.0, 0.0], [0.0, 10.88, 0.0], [0.0, 0.0, 33.348]], "sites_fractional": [["Si", 0.9894, 0.9859, 0.4075], ["Si", 0.26, 0.2618, 0.4061], ["Si", 0.9789, 0.479, 0.4099], ["Si", 0.2728, 0.7714, 0.4067], ["Si", 0.4908, 0.9727, 0.4127], ["Si", 0.7581, 0.2835, 0.4134], ["Si", 0.4644, 0.4807, 0.4074], ["Si", 0.7823, 0.7666, 0.4075], ["Si", 0.1198, 0.3729, 0.3671], ["Si", 0.3811, 0.1185, 0.3709], ["Si", 0.1296, 0.8799, 0.3663], ["Si", 0.3701, 0.6256, 0.3656], ["Si", 0.6205, 0.3799, 0.3691], ["Si", 0.8678, 0.1317, 0.3724], ["Si", 0.6273, 0.8703, 0.3694], ["Si", 0.8807, 0.6226, 0.3666], ["Si", 0.9953, 0.2462, 0.3273], ["Si", 0.2547, 0.0044, 0.3264], ["Si", 0.004, 0.7501, 0.3261], ["Si", 0.2448, 0.4985, 0.3259], ["Si", 0.5003, 0.2481, 0.3278], ["Si", 0.7498, 0.0014, 0.3284], ["Si", 0.5029, 0.7489, 0.3265], ["Si", 0.748, 0.5014, 0.3268], ["Si", 0.125, 0.125, 0.2855], ["Si", 0.375, 0.375, 0.2855], ["Si", 0.125, 0.625, 0.2855], ["Si", 0.375, 0.875, 0.2855], ["Si", 0.625, 0.125, 0.2855], ["Si", 0.875, 0.375, 0.2855], ["Si", 0.625, 0.625, 0.2855], ["Si", 0.875, 0.875, 0.2855], ["Si", 0.0, 0.0, 0.2447], ["Si", 0.25, 0.25, 0.2447], ["Si", 0.0, 0.5, 0.2447], ["Si", 0.25, 0.75, 0.2447], ["Si", 0.5, 0.0, 0.2447], ["Si", 0.75, 0.25, 0.2447], ["Si", 0.5, 0.5, 0.2447], ["Si", 0.75, 0.75, 0.2447], ["Si", 0.125, 0.375, 0.2039], ["Si", 0.375, 0.125, 0.2039], ["Si", 0.125, 0.875, 0.2039], ["Si", 0.375, 0.625, 0.2039], ["Si", 0.625, 0.375, 0.2039], ["Si", 0.875, 0.125, 0.2039], ["Si", 0.625, 0.875, 0.2039], ["Si", 0.875, 0.625, 0.2039], ["Si", 0.0, 0.25, 0.1631], ["Si", 0.25, 0.0, 0.1631], ["Si", 0.0, 0.75, 0.1631], ["Si", 0.25, 0.5, 0.1631], ["Si", 0.5, 0.25, 0.1631], ["Si", 0.75, 0.0, 0.1631], ["Si", 0.5, 0.75, 0.1631], ["Si", 0.75, 0.5, 0.1631], ["Si", 0.125, 0.125, 0.1223], ["Si", 0.375, 0.375, 0.1223], ["Si", 0.125, 0.625, 0.1223], ["Si", 0.375, 0.875, 0.1223], ["Si", 0.625, 0.125, 0.1223], ["Si", 0.875, 0.375, 0.1223], ["Si", 0.625, 0.625, 0.1223], ["Si", 0.875, 0.875, 0.1223], ["Si", 0.0024, 0.9985, 0.0809], ["Si", 0.2494, 0.2487, 0.0806], ["Si", 0.9989, 0.5024, 0.0799], ["Si", 0.2451, 0.7537, 0.0804], ["Si", 0.5066, 0.9971, 0.0803], ["Si", 0.752, 0.2454, 0.082], ["Si", 0.4983, 0.5056, 0.0821], ["Si", 0.7465, 0.748, 0.0806], ["Si", 0.1207, 0.3723, 0.0384], ["Si", 0.3812, 0.1242, 0.041], ["Si", 0.1242, 0.8802, 0.0366], ["Si", 0.372, 0.6305, 0.04], ["Si", 0.6282, 0.3783, 0.0449], ["Si", 0.875, 0.117, 0.0395], ["Si", 0.6275, 0.8685, 0.0359], ["Si", 0.8676, 0.6251, 0.0384], ["Si", 0.9697, 0.2676, 0.9997], ["Si", 0.2705, 0.9967, 0.9981], ["Si", 0.9837, 0.7599, 0.9982], ["Si", 0.2747, 0.4756, 0.0025], ["Si", 0.4951, 0.2693, 0.0041], ["Si", 0.7778, 0.9727, 0.995], ["Si", 0.4657, 0.7768, 0.9964], ["Si", 0.7573, 0.4774, 0.9987], ["O", 0.5642, 0.1685, 0.542], ["Ca", 0.4343, 0.2972, 0.6392], ["Ga", 0.4423, 0.0274, 0.7166], ["Ca", 0.1595, 0.7737, 0.8478], ["O", 0.0967, 0.1481, 0.5299], ["O", 0.1245, 0.1142, 0.7889], ["O", 0.0679, 0.8793, 0.733], ["O", 0.4135, 0.4998, 0.5969], ["Ca", 0.9283, 0.9681, 0.6934], ["Ca", 0.5172, 0.3263, 0.4948], ["O", 0.8705, 0.3812, 0.4221], ["O", 0.0494, 0.8262, 0.524], ["O", 0.9282, 0.4058, 0.6434], ["O", 0.8216, 0.1544, 0.5493], ["Ga", 0.9327, 0.8849, 0.9107], ["Ca", 0.7461, 0.3069, 0.6699], ["O", 0.4769, 0.0758, 0.6655], ["O", 0.0463, 0.1816, 0.7047], ["O", 0.7076, 0.6927, 0.8676], ["Ga", 0.1211, 0.9409, 0.7791], ["O", 0.2361, 0.7767, 0.6593], ["O", 0.7181, 0.0285, 0.9551], ["Ga", 0.4095, 0.7182, 0.9028], ["O", 0.7962, 0.0992, 0.7272], ["Ga", 0.5979, 0.7763, 0.7053], ["O", 0.1962, 0.2257, 0.4481], ["Ca", 0.2639, 0.792, 0.7257], ["O", 0.0184, 0.9172, 0.8231], ["O", 0.5049, 0.7267, 0.9518], ["Ca", 0.8461, 0.5766, 0.9055], ["O", 0.8374, 0.3771, 0.876], ["O", 0.0481, 0.4938, 0.8981], ["Ca", 0.4156, 0.0274, 0.5543], ["O", 0.1096, 0.4985, 0.7346], ["Ga", 0.525, 0.5381, 0.7083], ["O", 0.5264, 0.8005, 0.5221], ["Ca", 0.9165, 0.2425, 0.7607], ["O", 0.0398, 0.9435, 0.6292], ["O", 0.939, 0.7327, 0.6722], ["O", 0.6412, 0.3549, 0.6069], ["O", 0.9059, 0.6155, 0.7881], ["Ga", 0.2842, 0.4759, 0.5624], ["O", 0.0478, 0.0028, 0.8986], ["O", 0.4854, 0.5306, 0.4527], ["O", 0.2298, 0.0769, 0.959], ["O", 0.2289, 0.6087, 0.5329], ["Ca", 0.0042, 0.7466, 0.4658], ["Ga", 0.2547, 0.4227, 0.7201], ["O", 0.2638, 0.369, 0.6696], ["O", 0.0461, 0.0068, 0.4522], ["O", 0.6338, 0.6562, 0.594], ["Ga", 0.7513, 0.0681, 0.8481], ["O", 0.6091, 0.4751, 0.5277], ["O", 0.8899, 0.1542, 0.831], ["O", 0.689, 0.9717, 0.8067], ["O", 0.3873, 0.3757, 0.9955], ["Ca", 0.7433, 0.2296, 0.9343], ["Ga", 0.005, 0.3639, 0.8669], ["Ca", 0.2511, 0.979, 0.6339], ["O", 0.7776, 0.8701, 0.5701], ["O", 0.2662, 0.8707, 0.7948], ["O", 0.7019, 0.2494, 0.7883], ["O", 0.7087, 0.1277, 0.6297], ["Ca", 0.6302, 0.8644, 0.9123], ["Ga", 0.5834, 0.4958, 0.5802], ["O", 0.3025, 0.0189, 0.4991], ["Ga", 0.1477, 0.7464, 0.5587], ["Ca", 0.6175, 0.6396, 0.4887], ["Ca", 0.9716, 0.4815, 0.5847], ["Ca", 0.0978, 0.2822, 0.6455], ["Ca", 0.7019, 0.087, 0.4948], ["O", 0.5119, 0.1086, 0.7586], ["O", 0.6581, 0.6308, 0.7349], ["O", 0.4777, 0.6694, 0.8069], ["Ca", 0.8424, 0.7938, 0.8275], ["O", 0.8901, 0.8685, 0.9721], ["O", 0.3924, 0.4012, 0.8162], ["O", 0.6892, 0.2519, 0.4548], ["O", 0.6945, 0.8758, 0.6733], ["O", 0.4816, 0.8659, 0.7326], ["O", 0.8566, 0.3635, 0.9882], ["Ca", 0.334, 0.8218, 0.4967], ["O", 0.5544, 0.3787, 0.6975], ["O", 0.2191, 0.7153, 0.4486], ["O", 0.0488, 0.6717, 0.5983], ["O", 0.282, 0.2795, 0.7504], ["O", 0.5595, 0.014, 0.4523], ["O", 0.8897, 0.8734, 0.4174], ["Ca", 0.9515, 0.5398, 0.6943], ["Ca", 0.4698, 0.8794, 0.8072], ["Ca", 0.4799, 0.4455, 0.9358], ["O", 0.243, 0.7129, 0.9045], ["O", 0.1956, 0.6066, 0.8077], ["O", 0.5546, 0.2597, 0.9596], ["Ca", 0.2346, 0.5027, 0.4698], ["O", 0.3826, 0.8658, 0.4236], ["O", 0.9658, 0.7435, 0.8852], ["Ga", 0.6908, 0.2041, 0.5785], ["O", 0.7026, 0.5101, 0.9549], ["Ga", 0.1642, 0.0928, 0.4818], ["O", 0.3779, 0.5302, 0.7404], ["O", 0.2739, 0.023, 0.7122], ["Ga", 0.5854, 0.6043, 0.8441], ["O", 0.1483, 0.3825, 0.5826], ["O", 0.2798, 0.8408, 0.5755], ["O", 0.6717, 0.4782, 0.8139], ["O", 0.2595, 0.5093, 0.9549], ["O", 0.291, 0.1607, 0.5971], ["O", 0.77, 0.7084, 0.4518], ["O", 0.4759, 0.5693, 0.885], ["O", 0.1102, 0.2185, 0.8752], ["Ga", 0.1843, 0.1509, 0.7329], ["Ga", 0.6807, 0.0903, 0.7655], ["Ga", 0.7662, 0.532, 0.7679], ["O", 0.4653, 0.8504, 0.8751], ["Ga", 0.357, 0.5548, 0.7985], ["O", 0.9919, 0.2149, 0.954], ["Ca", 0.232, 0.2823, 0.8172], ["O", 0.6637, 0.1958, 0.8708], ["O", 0.3586, 0.3735, 0.4201], ["O", 0.0408, 0.3798, 0.8123], ["Ca", 0.504, 0.3168, 0.7651], ["Ga", 0.7261, 0.3217, 0.8374], ["O", 0.3676, 0.8873, 0.9851], ["O", 0.5025, 0.6689, 0.6755], ["Ga", 0.0306, 0.0758, 0.8443], ["O", 0.038, 0.5365, 0.4503], ["Ca", 0.7984, 0.7556, 0.6247], ["Ca", 0.9534, 0.9938, 0.5612], ["Ga", 0.611, 0.9974, 0.6419], ["Ga", 0.1103, 0.1336, 0.9267], ["Ga", 0.1422, 0.5992, 0.9273], ["Ca", 0.4032, 0.7135, 0.6173], ["O", 0.0344, 0.6717, 0.9631], ["O", 0.7988, 0.9414, 0.8815], ["O", 0.5262, 0.9052, 0.6037], ["O", 0.3129, 0.3526, 0.524], ["Ga", 0.0742, 0.7775, 0.6429], ["Ga", 0.6217, 0.8137, 0.5659], ["Ga", 0.057, 0.5321, 0.7865], ["Ga", 0.2122, 0.2403, 0.5547], ["O", 0.8274, 0.4195, 0.7328]]}, "definitions": "The barrier for holes is the channel's valence edge less the insulator's, and that for electrons is the insulator's conduction edge less the channel's. By our own rule, the glass's valence edge passes over one filled level for every 20 anions, which in oxides usually puts it 0.2 to 0.7 eV under the highest, and with nitrogen can put it further. Its conduction edge passes over up to as many empty levels that are spread over fewer than ten atoms.", "run_times": ["r²SCAN and HSE06 on the channel's crystal in our DFT code (8 atoms): 26 s on 16 vCPUs (Intel Xeon).", "melt, quench and vibrations of the glass with PET-MAD, 6 runs (117 atoms): 2,626 to 3,286 s each on 4 vCPUs (AMD EPYC).", "r²SCAN relaxation of the glass in our DFT code, 6 runs (117 atoms): 103 to 549 s each on 16 vCPUs (AMD EPYC, Intel Xeon).", "levels of the glass in our DFT code, once with HSE06 and twice with dielectric-dependent PBE0, 6 runs (117 atoms): 407 to 944 s each on 16 vCPUs (AMD EPYC, Intel Xeon).", "melt and quench of the insulator on the channel with PET-MAD, 10 runs (230 atoms): 613 to 1,290 s each on 16 vCPUs (AMD EPYC, Intel Xeon).", "r²SCAN relaxation of the stack in our DFT code, 10 runs (230 atoms): 134 to 285 s each on 16 vCPUs (AMD EPYC, Intel Xeon)."]}